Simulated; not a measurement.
{"formula": "Ni3InAs", "space_group": "Pbcm", "property": "plasma frequency and Fermi velocity", "method": {"name": "r²SCAN", "program": "The DFT code and BoltzTraP2 26.3.1", "known_error": "In our tests on 28 metals, its plasma frequencies missed the measured ones by 13% in the median and were mostly too high, most of all in the magnets Fe and FeSn, at 1.7 and 2.6 times the measured."}, "notes": ["BoltzTraP2 interpolated the bands from 2272 irreducible k-points. The sums over the Fermi surface are at 300 K, without spin–orbit coupling. The plasma frequency is Drude's, unscreened. All electrons are taken to have one mean free path λ, which isn't calculated. Correlations that make electrons heavier are left out."], "caution": "The crystal's structure or ground state is in some doubt; see the notes after the results.", "values": {"plasma_frequency_eV": 3.28, "rms_fermi_velocity_1e5_m_per_s": 3.48, "resistivity_times_mean_free_path_1e-16_ohm_m2": 17.5, "lowest_plasma_frequency_eV": 2.42, "highest_plasma_frequency_eV": 3.92, "resistivity_times_mean_free_path_along_best_axis_1e-16_ohm_m2": 13.0, "resistivity_times_mean_free_path_along_worst_axis_1e-16_ohm_m2": 28.4}, "structure": {"cell": {"a": 8.269, "b": 6.571, "c": 5.036}, "sites": [["Ni", "4c", 0.1364, 0.25, 0], ["Ni", "4c", 0.655, 0.25, 0], ["Ni", "4d", 0.1062, 0.586, 0.25], ["In", "4d", 0.4013, 0.3975, 0.25], ["As", "4d", 0.153, 0.9435, 0.25]], "relaxed_in": "r²SCAN", "starting_structure": "a calculated one from the Materials Cloud three-dimensional crystals database, as copied in the data set Massive Atomic Diversity"}, "ground_state": {"method": "r²SCAN", "program": "dft", "energy_above_hull_meV_per_atom": 24, "magnetic_order": "none"}, "notes_on_the_results": {"notes": ["The plasma frequency is 3.92 eV along b, 3.33 along c and 2.42 along a, with a root mean square of 3.28. On their own k-mesh, these sums have 0.46 states per eV and atom at the Fermi level.", "The resistivity times λ is 13.0 × 10⁻¹⁶ Ω m² along b, 16.7 along c and 28.4 along a, with a harmonic mean of 17.5.", "The remaining notes are on the crystal's structure and ground state.", "Another structure of this formula, one from OQMD in space group P2_1/m, lies 6 meV per atom below the crystal."]}, "run_times": {"this_property": ["r²SCAN single point with band energies, 13 runs (20 atoms, 160 k-points): from 18 s (bands at 60 k-points) to 67 s (bands at 568 k-points) on 16 vCPUs (AMD EPYC), summing to 10 min.", "BoltzTraP2, band interpolation and Boltzmann transport, 5 runs (20 atoms, 8 bands): from 3 s (60 irreducible k-points) to 33 s (2,272 irreducible k-points) on 4 vCPUs (AMD EPYC), summing to 49 s.", "Together these used 2.8 vCPU-hours."]}}